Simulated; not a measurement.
{"formula": "BaPtF6", "space_group": "R-3m", "property": "band gap", "method": {"name": "HSE06, without phonons or spin–orbit coupling, but for the values that name the coupling", "program": "dft", "known_error": "We have no test on such crystals, and in our tests on nine compounds of Pd, Pt or Ir without moments, none an oxide, fluoride or chloride, HSE06 missed the measured gap by 0.3 eV on average, either way."}, "notes": ["If this gap lies between the filled and the empty d levels of Pt, excitations within that shell can absorb light far below it.", "The change that spin–orbit coupling makes to the gap is from HSE06 made self-consistent with it.", "Coordinates of k are in the reciprocal axes of the conventional cell."], "values": {"band_gap_eV": 4.8, "gap_type": "indirect", "valence_top_at": "zone-boundary point k = (0.5, 0.5, 0)", "conduction_bottom_at": "Γ", "least_direct_gap_eV": 4.86, "least_direct_gap_at": "zone-boundary point k = (0.5, 0.5, 0)", "band_gap_with_spin_orbit_eV": 4.55, "least_direct_gap_with_spin_orbit_eV": 4.66}, "structure": {"cell": {"a": 7.488, "c": 7.263}, "sites": [["Ba", "3a", 0, 0, 0], ["Pt", "3b", 0, 0, 0.5], ["F", "18h", 0.117, 0.883, 0.6671]], "relaxed_in": "r²SCAN", "starting_structure": "a calculated one from the Open Quantum Materials Database"}, "ground_state": {"method": "r²SCAN", "program": "dft", "energy_above_hull_meV_per_atom": 5, "band_gap_eV": 3.11, "band_gap_with_spin_orbit_eV": 2.86, "magnetic_order": "none"}, "notes_on_the_results": {"notes": ["The remaining notes are on the crystal's structure and ground state.", "The crystal lies 5 meV per atom above another structure of this formula, one from OQMD in space group R-3."]}, "run_times": {"this_property": ["HSE06 single point with band energies, 2 runs (8 atoms, 54 k-points): 10 s (bands at 1 k-point) and 11 s (bands at 3 k-points) on 16 vCPUs (AMD EPYC).", "HSE06+SOC single point with band energies (8 atoms, 54 k-points, bands at 1 k-point): 75 s on 16 vCPUs (AMD EPYC).", "Together these used 26 vCPU-minutes."]}}